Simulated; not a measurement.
{"formula": "Y2Ni3Rh", "space_group": "R-3m", "property": "orbital make-up of the electronic states", "method": {"name": "r²SCAN, with Löwdin's projections of the states", "program": "our DFT code", "known_error": "In our tests on 61 crystals, our DFT code and VASP agreed within 0.05 eV on a centre and 1 point on a share nine times in ten, but another choice of orbitals often changes a share by 10 to 60% of itself, and typically moves a centre by 0.1 eV, or by 0.3 for an early metal's d and 0.7 for a metal's p."}, "notes": ["Our DFT code projects the states on free atoms' orbitals, made orthogonal by Löwdin's method, and our own script averages over energy, so counts and shares are approximate.", "A shell's centre is the mean energy of the middle 80% of its filled states, over all its element's atoms, and its marks are the means around their 10% and 90% points. Its count includes its share of the bonds, so a formally empty shell has one too.", "Energies are from the Fermi level, and states are counted down to −12 eV, or −17 for Y 4d. A shell may have gaps between its marks, so its centre is a mean and needn't be a level. Weight in a distant band can pull a mark far out, and the centre too.", "Densities of states are of both spins, and are converged to about 5%, except beside narrow peaks and in dips. Those at the Fermi level are averaged over about 0.1 eV, so beside a steep edge they take in its tail.", "The rest of the states lies in shells that aren't named, such as most elements' outer s, or in no orbital, as between the atoms. Most metals' empty p shells aren't projected on, so their neighbours' counts and shares take in part of that weight.", "The d shell of Y is wide enough to take in part of the neighbours' states, so its weight in the filled states and at the Fermi level can be too high."], "values": {"filled_shells": {"Y 4d": {"electrons_per_atom": 2.2, "centre_eV": -2.55, "lower_mark_eV": -4.5, "upper_mark_eV": -0.6}, "Ni 3d": {"electrons_per_atom": 8.8, "centre_eV": -1.78, "lower_mark_eV": -3.2, "upper_mark_eV": -0.6}, "Rh 4d": {"electrons_per_atom": 8.4, "centre_eV": -2.72, "lower_mark_eV": -4.1, "upper_mark_eV": -0.8}}, "states_at_the_fermi_level_per_eV_per_atom": 0.98, "mean_states_per_eV_per_atom_in_ranges_from_the_fermi_level": {"−1.5 to 0 eV": 1.56, "−0.3 to 0 eV": 1.04, "0 to 0.3 eV": 0.56, "0 to 1.5 eV": 0.62}, "shares_at_the_fermi_level_percent": {"Ni 3d": 53, "Y 4d": 16, "Rh 4d": 14, "the rest": 17}, "states_at_the_fermi_level_per_eV_per_atom_of_its_element": {"Y 4d": 0.48, "Ni 3d": 1.04, "Rh 4d": 0.84}}, "structure": {"cell": {"a": 5.027, "c": 12.917}, "sites": [["Y", "6c", 0, 0, 0.3776], ["Ni", "9d", 0.5, 0, 0.5], ["Rh", "3a", 0, 0, 0]], "relaxed_in": "r²SCAN", "starting_structure": "a calculated one from the Alexandria database"}, "ground_state": {"method": "r²SCAN", "program": "our DFT code", "energy_above_hull_meV_per_atom": 36, "magnetic_order": "none"}, "notes_on_the_results": {"notes": ["Within 1.5 eV of the Fermi level the density of states, per eV and atom and averaged over about 0.1 eV, is highest (3.07) at −1.10 eV. It stays above half of that from −2.73 to −0.68 eV, which reaches beyond those 1.5 eV. Within 1.5 eV of the Fermi level it is lowest (0.41) at +0.25 eV."]}, "run_times": {"this_property": ["Our DFT code, r²SCAN single point with density of states (6 atoms, 9×9×9 k-mesh, 16×16×16 k-mesh for the density of states): 15 s on 16 vCPUs (AMD EPYC)."]}}